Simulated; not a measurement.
{"molecule": "W(CO)(NO)", "what": "How carbonyl(nitrosyl)tungsten ionises, takes up an electron and breaks into ions, in the gas", "formula": "CNO2W", "ligands": {"CO": "carbonyl", "NO": "nitrosyl"}, "about": "Each species is calculated as one molecule in vacuum, in its lowest form found. Molecules are chosen to fill series, and some have never been made.", "series": ["The ions of M(CO)(NO), in the gas", "The ions of W(CO)L (L neutral), in the gas", "The ions of W(CO)ₙ(NO), in the gas", "Ions by the loss of CO from M(CO)(NO), in the gas", "Ions by the loss of CO from W(CO)L (L neutral), in the gas", "Ions by the loss of NO from M(CO)(NO), in the gas", "Ions by the loss of L from W(CO)L (L neutral), in the gas", "Ions by the loss of NO from W(CO)ₙ(NO), in the gas"], "method": {"program": "PySCF 2.15.1, with density fitting. Our own code converges most of its orbitals, by direct minimisation, moves the atoms, and does some of its sums in a faster order.", "structures": "Relaxed in ωB97X-D3(BJ) and def2-TZVP (def2-SVP on C and H past 12 atoms), with core potentials beyond Kr, and with diffuse s and p functions for an anion. Differences of its forces gave the harmonic vibrations. Hirshfeld's charges and spins rest on spherical, spin-restricted Hartree–Fock atoms in their ground configurations, with fractional fillings.", "search": "A neutral's shapes, conformers and spins were searched with the learned potential OrbMol-v2, and then with DFT. Each ion was relaxed in its likely spins, first in def2-SVP, from the neutral's structure, from forms that the potential proposed and, with up to 8 atoms, from stretched and bent ones. It's the lowest form that any start reached, even if its bonds changed. Other isomers weren't searched for, and may lie lower.", "energies": "Differences of single points on those structures, with all electrons and scalar relativity (X2C), in x2c-TZVPPall with diffuse s, p and d functions (on H, x2c-TZVPall with a diffuse s). Each electronic state is the lowest found in ωB97X-D3(BJ), and the other methods start from it. Open shells are unrestricted, and so is a singlet where that was found to lower it. The main method is ωB97M-V, whose VV10 term is added after convergence, and B2GP-PLYP is a double hybrid. Each species has the spin that is lowest in ωB97M-V, unless all three other functionals put another lower. PBE0, and r²SCAN more so, tend to spread a hole or an extra electron too widely, which makes such ions too stable. An anion counts only if it holds its electron, in ωB97M-V and at its own structure, since the energy of one that doesn't depends on the basis.", "CCSD(T)": "On BHandHLYP's determinant of the same state, in x2c-QZVPPall with diffuse s to f functions (on H, x2c-TZVPPall with diffuse s and p). The empty orbitals are cut to the natural ones with fillings over about 10⁻⁴, and MP2 adds the rest. The valence is correlated, with the outer core of groups 1 to 12 and the filled d shell of groups 13 and 14. It isn't extrapolated to a complete basis.", "shared_terms": "Every method's value includes the same spin–orbit shift, from two-component X2C with Boettger's screening, in a split-valence basis, with 30% exact and 70% non-collinear Slater exchange, whose spin part is scaled where a transition metal's spin would otherwise change. In tests that scaling itself lowered a state by up to 0.14 eV (2% of an ionisation energy), and which states had it isn't recorded. The shift can also miss much of a degenerate level's lowering, which matters most in small radicals of heavy metals. Adiabatic values and thresholds are for 0 K, with the same unscaled zero-point energies. Vertical ones have none. An affinity is positive where the anion lies below the neutral.", "neutrals_whose_search_was_refined_in_PBE0-D3(BJ)_in_dft": ["CO", "NO"]}, "checks_against_measurements": ["On 24 measured vertical ionisation energies of transition metals' compounds (d⁰ and d¹⁰ halides and oxides, metallocenes and two carbonyls), ωB97M-V is off by a mean of 0.22 eV (2.3%), which passes the limit of 5% that was set beforehand, as do its trends. It had no case like this one, so this counts as unchecked.", "On 23 measured adiabatic ionisation energies of transition metals' compounds (small oxides, carbonyls, Cp compounds and three monofluorides), ωB97M-V is off by a mean of 0.22 eV (2.9%), which passes the limit of 5% that was set beforehand, as do its trends. It had no case like this one, so this counts as unchecked.", "On 36 measured adiabatic electron affinities of transition metals' compounds (mostly oxides and carbonyls, with only two halides), ωB97M-V is off by a mean of 0.20 eV (9.8%), which passes the limit of 12% that was set beforehand, as do its trends. It had no case like this one, so this counts as unchecked.", "On 14 measured vertical detachment energies (two thirds of them of metal halides' closed-shell anions), ωB97M-V is off by a mean of 0.13 eV (2.7%), but that is too few to judge. It gave no value for 1 more. Its mean signed error is -2.0%, and its largest is 0.22 eV. Its differences between related molecules are 17% off, and 5 of the 5 that are clearly not zero have the right sign. The other methods' mean errors are PBE0-D3(BJ) 11.1% on 14, r²SCAN-D4 15.0% on 14, B2GP-PLYP-D3(BJ) 5.4% on 14, CCSD(T) 1.2% on 14.", "On 16 measured thresholds of dissociative ionisation (of halomethanes, three hydrides and three carbonyls), ωB97M-V is off by a mean of 0.25 eV (2.1%), which passes the limit of 3% that was set beforehand, as do its trends. It had no case like this one, so this counts as unchecked.", "Vertical affinities and the other thresholds have no check of their own."], "check_of_the_search": "120 of these molecules, of up to 25 atoms, were drawn at random and calculated again from other starts, with twice the search. Of 63 main-group ones, 59 kept their ionisation energies and adiabatic affinity within 0.05 eV (about 0.5% of an ionisation energy), and in 1 a value changed by over 0.2 eV or only one search found the ion. Of 57 with a transition metal, 54 kept their ionisation energies and adiabatic affinity within 0.05 eV (about 0.5% of an ionisation energy), and in none a value changed by over 0.2 eV or only one search found the ion.", "check_in_a_second_code": "Psi4 1.11 repeated ωB97M-V's single points for 56 small molecules drawn at random, from its own first guess and with no search for the electronic state. Of 99 adiabatic ionisation energies and affinities, 88 agree within 0.02 eV (about 0.2% of an ionisation energy, or 1% of an affinity), and 9 differ by over 0.1 eV. In 8 of those Psi4's total energies are the higher, as they would be if it stopped in a higher state. The median difference is 0.3 meV. ", "doubts": ["Some of these results are doubtful; see the notes after them."], "ionisation": {"vertical_ionisation_energy": {"eV": {"ωB97M-V": 7.38, "PBE0-D3(BJ)": 7.52, "r²SCAN-D4": 7.55, "B2GP-PLYP-D3(BJ)": 7.57, "CCSD(T)": 7.6}, "agreement": "They agree on its sign, and span 0.22 eV (3% of ωB97M-V's).", "of_which_eV": {"spin–orbit": 0.01}}, "adiabatic_ionisation_energy": {"eV": {"ωB97M-V": 7.2, "PBE0-D3(BJ)": 7.41, "r²SCAN-D4": 7.51, "B2GP-PLYP-D3(BJ)": 7.48, "CCSD(T)": 7.47}, "agreement": "They agree on its sign, and span 0.31 eV (4% of ωB97M-V's).", "of_which_eV": {"zero-point": 0.0, "spin–orbit": 0.02}}, "the_ion's_relaxation_from_the_neutral's_structure_in_ωB97M-V_eV": -0.2, "the_orbital_that_is_emptied_in_ωB97M-V": {"percent_on": {"W 5d": 71, "O 2p": 15, "C 2p": 12}, "rms_radius_Å": 1.6, "without_that_electron_it_is_a": "triplet"}}, "attachment": {"vertical_electron_affinity": {"eV": {"ωB97M-V": 1.74, "PBE0-D3(BJ)": 1.7, "r²SCAN-D4": 1.69, "B2GP-PLYP-D3(BJ)": 2.03, "CCSD(T)": 1.99}, "agreement": "They agree on its sign, and span 0.34 eV (20% of ωB97M-V's).", "of_which_eV": {"spin–orbit": 0.04}}, "adiabatic_electron_affinity": {"eV": {"ωB97M-V": 1.79, "PBE0-D3(BJ)": 1.75, "r²SCAN-D4": 1.77, "B2GP-PLYP-D3(BJ)": 2.1, "CCSD(T)": 2.07}, "agreement": "They agree on its sign, and span 0.35 eV (20% of ωB97M-V's).", "of_which_eV": {"zero-point": 0.02, "spin–orbit": 0.03}}, "anion's_vertical_detachment_energy": {"eV": {"ωB97M-V": 1.84, "PBE0-D3(BJ)": 1.79, "r²SCAN-D4": 1.77, "B2GP-PLYP-D3(BJ)": 2.13, "CCSD(T)": 2.07}, "agreement": "They agree on its sign, and span 0.36 eV (20% of ωB97M-V's).", "of_which_eV": {"spin–orbit": 0.04}}, "the_ion's_relaxation_from_the_neutral's_structure_in_ωB97M-V_eV": -0.05, "the_extra_electron's_orbital_in_the_relaxed_anion_in_ωB97M-V": {"percent_on": {"W 6s": 63, "W 5d": 11, "beyond the free atoms' filled and partly filled shells": 19}, "rms_radius_Å": 2.0, "note": "One of the two states is a broken-symmetry singlet, which can make this orbital too local.", "without_that_electron_it_is_a": "doublet"}}, "breaking": {"a_threshold_is": "The least energy that an electron has to bring, for two parts at rest in their lowest forms. An ion can appear later than that, since no barrier or rate of breaking is calculated, and attachment happens only at the molecule's resonances, which aren't calculated either. A negative threshold means that the step gives out energy. To break a bond into neutrals or an ion pair, an electron usually has to excite the molecule first, which can take several eV more than the energy given. Only the breaks that are listed were calculated, and another, such as one within a ligand or the loss of H2 or HX, may need less.", "breaks": [{"parts": [{"species": "W(NO)", "name": "nitrosyltungsten", "spins": {"W(NO)": "quartet", "W(NO)⁺": "quintet", "W(NO)⁻": "triplet"}, "in_ωB97M-V_eV": {"adiabatic ionisation energy": 7.88, "adiabatic electron affinity": 1.79}}, {"species": "CO", "name": "carbon monoxide", "spins": {"CO": "singlet", "CO⁺": "doublet"}, "in_ωB97M-V_eV": {"adiabatic ionisation energy": 14.21}, "notes": ["No form of CO⁻ was found that holds its electron and lies less than 1 eV above CO, in ωB97X-D3(BJ) and without zero-point energy."]}], "thresholds": [{"bond dissociation energy at 0 K": "W(CO)(NO) → W(NO) + CO", "eV": {"ωB97M-V": 1.43, "PBE0-D3(BJ)": 1.76, "r²SCAN-D4": 1.95, "B2GP-PLYP-D3(BJ)": 1.91, "CCSD(T)": 1.65}, "agreement": "They agree on its sign, and span 0.52 eV (36% of ωB97M-V's).", "of_which_eV": {"zero-point": -0.1, "spin–orbit": 0.09}}, {"dissociative ionisation": "e⁻ + W(CO)(NO) → W(NO)⁺ + CO + 2 e⁻", "eV": {"ωB97M-V": 9.32, "PBE0-D3(BJ)": 9.84, "r²SCAN-D4": 10.11, "B2GP-PLYP-D3(BJ)": 9.93, "CCSD(T)": 9.7}, "agreement": "They agree on its sign, and span 0.79 eV (8% of ωB97M-V's).", "of_which_eV": {"zero-point": -0.11, "spin–orbit": 0.08}, "dissociation_energy_of_W(CO)(NO)⁺_into_these_in_ωB97M-V_eV": 2.12}, {"dissociative ionisation": "e⁻ + W(CO)(NO) → W(NO) + CO⁺ + 2 e⁻", "eV": {"ωB97M-V": 15.65, "PBE0-D3(BJ)": 15.74, "r²SCAN-D4": 15.78, "B2GP-PLYP-D3(BJ)": 15.93, "CCSD(T)": 15.64}, "agreement": "They agree on its sign, and span 0.29 eV (2% of ωB97M-V's).", "of_which_eV": {"zero-point": -0.1, "spin–orbit": 0.09}, "dissociation_energy_of_W(CO)(NO)⁺_into_these_in_ωB97M-V_eV": 8.45}, {"dissociative attachment": "e⁻ + W(CO)(NO) → W(NO)⁻ + CO", "eV": {"ωB97M-V": -0.36, "PBE0-D3(BJ)": 0.24, "r²SCAN-D4": 0.46, "B2GP-PLYP-D3(BJ)": 0.08, "CCSD(T)": -0.31}, "agreement": "They disagree on its sign, and span 0.82 eV (228% of ωB97M-V's).", "of_which_eV": {"zero-point": -0.11, "spin–orbit": 0.07}, "dissociation_energy_of_W(CO)(NO)⁻_into_these_in_ωB97M-V_eV": 1.44}, {"ion pair": "e⁻ + W(CO)(NO) → W(NO)⁻ + CO⁺ + e⁻", "eV": {"ωB97M-V": 13.86, "PBE0-D3(BJ)": 14.22, "r²SCAN-D4": 14.3, "B2GP-PLYP-D3(BJ)": 14.1, "CCSD(T)": 13.68}, "agreement": "They agree on its sign, and span 0.62 eV (4% of ωB97M-V's).", "of_which_eV": {"zero-point": -0.11, "spin–orbit": 0.07}}]}, {"parts": [{"species": "W(CO)", "name": "carbonyltungsten", "spins": {"W(CO)": "quintet"}, "notes": ["Its ions weren't calculated here."]}, {"species": "NO", "name": "nitric oxide", "spins": {"NO": "doublet", "NO⁺": "singlet", "NO⁻": "triplet"}, "in_ωB97M-V_eV": {"adiabatic ionisation energy": 9.35, "adiabatic electron affinity": 0.11}}], "thresholds": [{"bond dissociation energy at 0 K": "W(CO)(NO) → W(CO) + NO", "eV": {"ωB97M-V": 3.14, "PBE0-D3(BJ)": 3.48, "r²SCAN-D4": 3.83, "B2GP-PLYP-D3(BJ)": 3.54, "CCSD(T)": 3.56}, "agreement": "They agree on its sign, and span 0.69 eV (22% of ωB97M-V's).", "of_which_eV": {"zero-point": -0.11, "spin–orbit": 0.02}}, {"dissociative ionisation": "e⁻ + W(CO)(NO) → W(CO) + NO⁺ + 2 e⁻", "eV": {"ωB97M-V": 12.48, "PBE0-D3(BJ)": 13.05, "r²SCAN-D4": 13.42, "B2GP-PLYP-D3(BJ)": 12.88, "CCSD(T)": 12.76}, "agreement": "They agree on its sign, and span 0.94 eV (8% of ωB97M-V's).", "of_which_eV": {"zero-point": -0.07, "spin–orbit": 0.02}, "dissociation_energy_of_W(CO)(NO)⁺_into_these_in_ωB97M-V_eV": 5.29}, {"dissociative attachment": "e⁻ + W(CO)(NO) → W(CO) + NO⁻", "eV": {"ωB97M-V": 3.03, "PBE0-D3(BJ)": 3.28, "r²SCAN-D4": 3.53, "B2GP-PLYP-D3(BJ)": 3.48, "CCSD(T)": 3.55}, "agreement": "They agree on its sign, and span 0.52 eV (17% of ωB97M-V's).", "of_which_eV": {"zero-point": -0.14, "spin–orbit": 0.02}, "dissociation_energy_of_W(CO)(NO)⁻_into_these_in_ωB97M-V_eV": 4.82}]}], "notes": ["Some or all of the channels that give an ion of W(CO) are missing here, and they may need much less than those given."]}, "structures": [{"species": "W(CO)(NO)", "spin": "doublet", "⟨S²⟩_in_ωB97M-V": 0.81, "spins_relaxed": ["doublet", "quartet"], "electronic_energies_of_other_low_spins_over_this_one_eV": {"quartet": {"ωB97M-V": 0.15, "PBE0-D3(BJ)": 0.27, "r²SCAN-D4": 0.3, "B2GP-PLYP-D3(BJ)": 0.58, "note": "This is a mixture of spins (⟨S²⟩ is 4.89 in ωB97M-V), so the pure quartet's gap may differ much."}}, "starts_relaxed": {"by the learned potential": 66, "by DFT": 11}, "in_ωB97X-D3(BJ)": {"parts": [{"part": "W", "count": 1, "Hirshfeld_charge_e": 0.39, "Hirshfeld_spin": 1.23}, {"part": "CO", "count": 1, "distances_Å": {"W–C": 1.911}, "Hirshfeld_charge_e": -0.16, "Hirshfeld_spin": -0.03}, {"part": "NO", "count": 1, "distances_Å": {"W–N": 1.75}, "Hirshfeld_charge_e": -0.23, "Hirshfeld_spin": -0.2}], "angles_degrees": {"C–W–N": [88]}, "zero_point_energy_eV": 0.431, "harmonic_wavenumbers_cm⁻¹": "104 400 420 429 513 638 664 1760 2024", "atoms_Å": "W 0.000 0.000 0.000; C -1.616 -0.951 0.370; O -2.586 -1.545 0.581; N 0.477 -1.342 -1.016; O 0.779 -2.258 -1.697"}}, {"species": "W(CO)(NO)⁺", "spin": "triplet", "⟨S²⟩_in_ωB97M-V": 2.19, "spins_relaxed": ["singlet", "triplet", "quintet", "septet"], "electronic_energies_of_other_low_spins_over_this_one_eV": {"singlet": {"ωB97M-V": 0.3, "PBE0-D3(BJ)": 0.29, "r²SCAN-D4": 0.18, "B2GP-PLYP-D3(BJ)": -0.35, "note": "This is a mixture of spins (⟨S²⟩ is 0.83 in ωB97M-V), so the pure singlet's gap may differ much. It's probably about twice as large."}}, "starts_relaxed": {"by the learned potential": 64, "by DFT": 15}, "in_ωB97X-D3(BJ)": {"parts": [{"part": "W", "count": 1, "Hirshfeld_charge_e": 0.81, "Hirshfeld_spin": 2.21}, {"part": "CO", "count": 1, "distances_Å": {"W–C": 2.025}, "Hirshfeld_charge_e": 0.19, "Hirshfeld_spin": 0.21}, {"part": "NO", "count": 1, "distances_Å": {"W–N": 1.775}, "Hirshfeld_charge_e": 0.01, "Hirshfeld_spin": -0.43}], "angles_degrees": {"C–W–N": [87]}, "zero_point_energy_eV": 0.434, "harmonic_wavenumbers_cm⁻¹": "94 345 403 408 417 582 612 1911 2228", "atoms_Å": "W 0.000 0.000 0.000; C -1.723 -1.050 -0.170; O -2.653 -1.671 -0.293; N 0.772 -1.307 -0.920; O 1.265 -2.159 -1.518"}}, {"species": "W(CO)(NO)⁻", "spin": "singlet", "⟨S²⟩_in_ωB97M-V": 0.3, "spins_relaxed": ["singlet", "triplet", "quintet"], "electronic_energies_of_other_low_spins_over_this_one_eV": {"triplet": {"ωB97M-V": 0.45, "PBE0-D3(BJ)": 0.33, "r²SCAN-D4": 0.35, "B2GP-PLYP-D3(BJ)": 0.7}}, "starts_relaxed": {"by the learned potential": 36, "by DFT": 17}, "in_ωB97X-D3(BJ)": {"parts": [{"part": "W", "count": 1, "Hirshfeld_charge_e": -0.22, "Hirshfeld_spin": -0.05}, {"part": "CO", "count": 1, "distances_Å": {"W–C": 1.904}, "Hirshfeld_charge_e": -0.35, "Hirshfeld_spin": 0.0}, {"part": "NO", "count": 1, "distances_Å": {"W–N": 1.749}, "Hirshfeld_charge_e": -0.43, "Hirshfeld_spin": 0.05}], "angles_degrees": {"C–W–N": [88]}, "zero_point_energy_eV": 0.413, "harmonic_wavenumbers_cm⁻¹": "99 380 410 425 519 644 663 1622 1908", "atoms_Å": "W 0.000 0.000 0.000; C -1.773 -0.695 0.010; O -2.865 -1.131 0.013; N 0.402 -1.244 -1.162; O 0.693 -2.101 -1.966"}}], "notes_on_the_results": {"doubts": ["ωB97M-V is 0.52 eV from CCSD(T) for e⁻ + W(CO)(NO) → W(CO) + NO⁻ (and over 0.35 eV for 2 more thresholds), so the main value is unsure.", "CCSD(T) is unsure, since its triples move it by 0.74 eV for W(CO)(NO) → W(CO) + NO (and over 0.6 eV for 3 more thresholds).", "In the reference determinant of CCSD(T), W(CO)(NO) is a mixture of spins (⟨S²⟩ is 0.97, against 0.75 for a pure doublet), which makes CCSD(T) and B2GP-PLYP-D3(BJ) less sure.", "The methods disagree on the spin of W(CO)(NO)⁺: the singlet is lower in B2GP-PLYP-D3(BJ), by up to 0.35 eV. The relaxed W(CO)(NO)⁺ is taken as the triplet in every method.", "In ωB97M-V, W(CO)(NO)⁺ is a mixture of spins (⟨S²⟩ is 2.19, against 2.00 for a pure triplet), and no energy is corrected for that.", "In ωB97M-V, W(CO)(NO)⁻ is a mixture of spins (⟨S²⟩ is 0.30, against 0.00 for a pure singlet), and no energy is corrected for that.", "The doublet of W(NO) lies too close to its quartet to be sure of its spin.", "In ωB97M-V, W(NO) is a mixture of spins (⟨S²⟩ is 4.22, against 3.75 for a pure quartet), and no energy is corrected for that.", "The methods disagree on the spin of W(NO)⁺: the singlet is lower in B2GP-PLYP-D3(BJ), by up to 0.27 eV. The relaxed W(NO)⁺ is taken as the quintet in every method.", "In the reference determinant of B2GP-PLYP-D3(BJ), W(NO)⁺ is a mixture of spins (⟨S²⟩ is 6.52, against 6.00 for a pure quintet), which makes B2GP-PLYP-D3(BJ) less sure.", "The methods disagree on the spin of W(NO)⁻: the singlet is lower in B2GP-PLYP-D3(BJ), by up to 0.29 eV. The relaxed W(NO)⁻ is taken as the triplet in every method.", "In ωB97M-V, W(NO)⁻ is a mixture of spins (⟨S²⟩ is 2.31, against 2.00 for a pure triplet), and no energy is corrected for that.", "The triplet of W(CO) lies too close to its quintet to be sure of its spin.", "In the reference determinant of CCSD(T), W(CO)(NO)⁺ at the neutral's structure is a mixture of spins (⟨S²⟩ is 2.34, against 2.00 for a pure triplet), which makes CCSD(T) and B2GP-PLYP-D3(BJ) less sure.", "In ωB97M-V, W(CO)(NO)⁻ at the neutral's structure is a mixture of spins (⟨S²⟩ is 0.27, against 0.00 for a pure singlet), and no energy is corrected for that.", "In the reference determinant of CCSD(T), W(CO)(NO) at the anion's structure is a mixture of spins (⟨S²⟩ is 0.99, against 0.75 for a pure doublet), which makes CCSD(T) and B2GP-PLYP-D3(BJ) less sure."]}, "run_times": ["search over shapes, conformers and spins, with the learned potential OrbMol-v2, 3 runs (3 to 5 atoms): 14 to 30 s each on 4 vCPUs (AMD EPYC).", "ωB97X-D3(BJ) relaxations of a neutral species, with its vibrations, and its single points in four functionals and with spin–orbit coupling, and its ions at that structure, its Hartree–Fock orbitals and its dipole in small fields, in PySCF, 4 runs (2 to 5 atoms): 21 to 1,550 s each on 4 vCPUs (AMD EPYC, Intel Xeon).", "CCSD(T) in a quadruple-zeta basis, in PySCF, 6 runs (5 atoms): 464 to 1,039 s each on 16 vCPUs (AMD EPYC).", "search over the ions' shapes, conformers and spins, with the learned potential OrbMol-v2, 2 runs (3 to 5 atoms): 27 to 42 s each on 4 vCPUs (AMD EPYC).", "ωB97X-D3(BJ) relaxations of a cation, with its vibrations, and its single points in four functionals and with spin–orbit coupling, in PySCF, 4 runs (2 to 5 atoms): 20 to 1,254 s each on 4 vCPUs (AMD EPYC).", "ωB97X-D3(BJ) relaxations of an anion, with its vibrations, and its single points in four functionals and with spin–orbit coupling, in PySCF, 3 runs (2 to 5 atoms): 55 to 1,647 s each on 4 vCPUs (AMD EPYC, Intel Xeon).", "CCSD(T) in a quadruple-zeta basis, in PySCF, 4 runs (3 atoms): 162 to 249 s each on 8 vCPUs (AMD EPYC, Intel Xeon).", "CCSD(T) in a quadruple-zeta basis, in PySCF, 5 runs (2 atoms): 7 to 22 s each on 4 vCPUs (AMD EPYC).", "ωB97X-D3(BJ) relaxations of an anion, in PySCF (2 atoms): 14 s on 4 vCPUs (AMD EPYC).", "ωB97X-D3(BJ) relaxations of a neutral species, with its vibrations, and its single points in four functionals and with spin–orbit coupling, in PySCF (3 atoms): 781 s on 4 vCPUs (AMD EPYC).", "a repeat of two charges' ωB97M-V single points, for the orbital between them, in PySCF, 2 runs (5 atoms): 76 to 80 s each on 4 vCPUs (AMD EPYC)."]}